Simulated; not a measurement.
{"formula": "Ca3CuAl3Sn2", "space_group": "P-62m", "property": "Mössbauer parameters", "of": {"nucleus": "119Sn"}, "method": {"name": "r²SCAN", "program": "dft", "known_error": "In our tests its isomer shifts missed 27 measured ones by 0.12 mm/s on average, and its splittings were typically a quarter off, and too large for tin(II)."}, "notes": ["The parameters are for atoms at rest. Velocities are for the γ ray of 23.87 keV. The splitting has the sign of eQVzz, for the excited level's tabulated quadrupole moment Q of −132 mb (Stone, IAEA, INDC(NDS)-0833, 2021).", "The isomer shift is against CaSnO₃ or SnO₂, from the density at the nucleus by a straight line that is fitted to the measured shifts of 27 sites. How well it ranks similar crystals hasn't been tested.", "Spin–orbit coupling is left out, which can move the gradients at and beside Sn. In our tests it moved some heavy elements' by next to nothing, and Bi's in Bi₂Se₃ by over half."], "structure": {"cell": {"a": 7.264, "c": 4.462}, "sites": [["Ca", "3f", 0.4068, 0, 0], ["Cu", "1a", 0, 0, 0], ["Al", "3g", 0.7783, 0, 0.5], ["Sn", "2d", "1/3", "2/3", 0.5]], "relaxed_in": "r²SCAN", "starting_structure": "a calculated one from the Alexandria database"}, "values": {"sites": {"Sn": {"isomer_shift_mm_per_s": 1.94, "quadrupole_splitting_mm_per_s": 1.91, "Vzz_1e21_V_per_m2": -23.1, "asymmetry": 0, "Vzz_axis": "along c"}}}, "ground_state": {"method": "r²SCAN", "program": "dft", "energy_above_hull_meV_per_atom": 68, "magnetic_order": "none"}, "notes_on_the_results": {"notes": ["By Löwdin's projections, Sn's valence shell holds 1.32 s and 3.15 p electrons, of which the p orbital along the axis of Vzz holds 1.27 electrons, and the two across it 0.94 each on average. These counts move charge from anions to cations, so they compare only between sites with like neighbours, and to about 0.03 electron. In our tests such counts followed large changes of a gradient, but not always those of about 10%. In a few test crystals an s electron was worth about +3.6 mm/s of shift, and a p electron −0.4."]}, "run_times": {"this_property": ["r²SCAN single point with electric field gradients (9 atoms, 2,592 k-points): 20 s on 16 vCPUs (AMD EPYC).", "r²SCAN single point with electric field gradients (9 atoms, 1,134 k-points): 30 s on 4 vCPUs (AMD EPYC).", "r²SCAN single point (9 atoms, 539 k-points): 26 s on 4 vCPUs (AMD EPYC).", "Together these used 9.1 vCPU-minutes."]}}